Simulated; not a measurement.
{"step": "CH2OH* → HCHO* + H*", "face": "Ru(10-11)", "about": "Part of a network of reactions for the thermal atomic layer deposition of Ru on itself. The slab was cut from the crystal at rev-vdW-DF2's lattice (a = 2.711, c = 4.276 Å), and is 6.5 Å thick, with its lowest 50% of atoms held. In rev-vdW-DF2 its surface energy is 10% above that of the lowest face that was tried, (0001). In rev-vdW-DF2's tests of this slab with Cl, CO and an adatom, a finer k-mesh than the energies' moved an energy of adsorption by up to 0.02 eV (1.0%), a wider cell (where the site was the same) by 0.008 eV (0.4%), and more held layers by 0.09 eV (4.8%), where the percentages are of those energies' mean size.", "method": "Plane-wave PAW DFT in our DFT code. rev-vdW-DF2 made the structures and vibrations, from starts that learned potentials proposed, and r²SCAN+rVV10, optB88-vdW and RPBE are single points on those structures. optB88-vdW is close kin to rev-vdW-DF2, so their agreement shows little, and RPBE has no dispersion, so it binds large fragments too weakly. A star marks what is adsorbed. Each fragment is alone in its cell on a clean face, where a film that grows is crowded and rough. Energies are electronic, with no zero-point energy unless they say so. The slab is Ru56, with its lowest 28 atoms held, in a cell of 0.93 nm² by 22.5 Å, with a dipole correction. Its k-mesh is 2×2 shifted for structures and 3×3 for energies, which are extrapolated from a Gaussian smearing of 0.2 eV. Each energy had a search for lower electronic states. rev-vdW-DF2's also tested for a magnet, and the other methods have spin only where it found one. Wavenumbers are with the slab held still, so by the reduced mass the stretch of a bond to one of its atoms is too low, by up to about half where that atom is much the lighter. Reactants and products are each at their lowest found, and apart, from runs that aren't among those timed here. Atoms count as bonded within 1.22 times the sum of their covalent radii plus 0.1 Å, and hollows of different stacking aren't told apart.", "search": "The learned potential PET-MAD began 18 scans and 40 guesses with the bonds half made, and refined the lowest, which it also tried at 24 other places. Another learned potential climbed from 32 copies of the lowest tops. DFT tried 4 of the lowest paths, and a lower one may exist. Moves between sites and conformers are taken to be faster than the step. One calculator jumped between all these structures, which is the likely cause of any warning on its trajectory's energy.", "known_errors": ["Against 15 barriers of small molecules on Ru, Rh, Ir and NiAl, derived from measurements (three are those of functionals that match molecular beams, one of them RPBE), the mean absolute error was 0.41 eV (46% of the mean size) in rev-vdW-DF2, 0.50 (55%) in r²SCAN+rVV10, 0.35 (39%) in optB88-vdW and 0.16 (18%) in RPBE. On average rev-vdW-DF2 put the 7 from the gas 0.56 eV (77%) too low, the 5 splittings on the surface 0.29 eV (31%) too low and the 3 recombinations 0.28 eV (22%) too high. In rev-vdW-DF2, 29 differences between them of over 0.2 eV (0.87 on average) were 58% off, and 86% had the right sign. So rev-vdW-DF2 missed our pass mark (0.2 eV and 25%, with differences under 50% off and 85% right in sign). RPBE met it. Trends between faces are barely tested. No measured case had a halogen, a precursor or a large ligand, or was on Mo or a silicide.", "A random 162 steps were searched again on PET-MAD alone, about three times as hard and from another seed. In rev-vdW-DF2 its top was over 0.1 eV lower (about 14% of a typical barrier) in 24, and that much higher in 11. Only 10 of the lower ones were converged saddles that lead to the products, and those were at most 0.5 eV lower.", "As a test of the program alone, VASP made r²SCAN+rVV10 single points on the same structures for 1099 steps of smaller fragments without spin. Its barriers differed from our DFT code's by a mean 0.004 eV (0.6% of their mean size), and by at most 0.03."], "outcome": "The top is a saddle that was converged on DFT's forces, with a negative curvature along its mode. DFT relaxations from its two sides gave the structures before and after it. Those could stop at 0.05 eV/Å, so either may be a shelf and no true minimum.", "top_above_the_reactants_eV": {"rev-vdW-DF2": 0.61, "r²SCAN+rVV10": 0.67, "optB88-vdW": 0.65, "RPBE": 0.66, "range": "0.06 eV, 9% of their mean size (0.06 eV without RPBE)"}, "reaction_energy_eV": {"rev-vdW-DF2": -0.85, "r²SCAN+rVV10": -0.93, "optB88-vdW": -0.81, "RPBE": -0.69, "range": "0.24 eV, 29% of their mean size (0.12 eV without RPBE)", "signs": "agree"}, "rates": {"about": "By transition-state theory, at kT/h over the highest in free energy of the top and the two sides, with no tunnelling, diffusion or count of equivalent paths. Where two fragments meet, a constant is per site, and is to be multiplied by both coverages. The adsorbate's atoms vibrate harmonically on a rigid slab, with imaginary modes and those under 50 cm⁻¹ raised to that, which understates the entropy of what is loosely bound.", "°C": [200, 300, 400], "forward": {"rev-vdW-DF2_zero_point_change_to_the_top_eV": -0.22, "rev-vdW-DF2_prefactor_over_the_top_at_300_°C_per_s": "8.0e+12", "log10_rate_constant_per_s": {"rev-vdW-DF2": [8.7, 9.5, 10.1], "r²SCAN+rVV10": [8.0, 8.9, 9.6], "optB88-vdW": [8.3, 9.1, 9.8], "RPBE": [8.1, 9.0, 9.6], "range": [0.7, 0.6, 0.5], "range_without_RPBE": [0.7, 0.6, 0.5]}}, "backward": {"rev-vdW-DF2_zero_point_change_to_the_top_eV": -0.06, "rev-vdW-DF2_prefactor_over_the_top_at_300_°C_per_s": "2.6e+13", "log10_rate_constant_per_s": {"rev-vdW-DF2": [-1.5, 1.1, 3.0], "r²SCAN+rVV10": [-3.2, -0.2, 1.9], "optB88-vdW": [-1.6, 1.1, 3.0], "RPBE": [-0.5, 2.0, 3.8], "range": [2.7, 2.2, 1.9], "range_without_RPBE": [1.7, 1.3, 1.1]}}}, "in_rev-vdW-DF2": {"apart": {"CH2OH*": "C to 2 Ru; H to 1 Ru; O to 1 Ru", "HCHO*": "C to 2 Ru; H to 1 Ru; O to 2 Ru", "H*": "H to 3 Ru"}, "along_the_path": {"before": {"eV_against_the_top_on_the_structures_mesh": -0.6, "parting_O4–H5_Å": 0.98, "bonded": "C to 2 Ru; H to 1 Ru; O to 1 Ru"}, "top": {"eV_against_the_top_on_the_structures_mesh": 0.0, "parting_O4–H5_Å": 1.36, "bonded": "C to 2 Ru; O to 1 Ru; H to 1 Ru"}, "after": {"eV_against_the_top_on_the_structures_mesh": -1.07, "parting_O4–H5_Å": 3.33, "bonded": "C to 2 Ru; H to 1 Ru; O to 1 Ru; H to 3 Ru"}}, "at_the_top": {"bonds_to_the_slab_Å": {"C1–Ru(s)": [2.16, 2.43], "O4–Ru(s)": [2.09], "H5–Ru(s)": [1.88]}, "own_bonds_Å": {"C1–H2": 1.15, "C1–H3": 1.11, "C1–O4": 1.41}, "bader_charge_e": -0.43, "bader_charges_e": {"C1": 0.24, "H2": -0.01, "H3": 0.07, "O4": -0.93, "H5": 0.19}, "work_function_eV": {"clean": 5.2, "with_it": 5.09}, "d_band_centre_of_the_bonded_atoms_when_clean_eV": -1.38, "largest_move_of_a_slab_atom_Å": 0.08, "wavenumbers_cm-1": "1338i 152 190 274 376 423 474 686 913 973 1078 1146 1339 2431 2915", "structure_Å": "C1 0.00 0.00 1.68; H2 0.78 -0.80 1.97; H3 -0.87 -0.23 2.32; O4 0.56 1.26 1.96; H5 -0.19 2.20 1.33; Ru(s) -0.94 0.09 -0.26; Ru(s) 1.25 -1.28 0.04; Ru(s) 1.33 1.49 0.02; Ru(s) -0.96 2.82 -0.27"}}, "run_times": ["a search for a fragment's poses with the learned potential PET-MAD (61 atoms): 174 s on 16 vCPUs (AMD EPYC).", "a search for a step's saddles with the learned potential PET-MAD (61 atoms): 455 s on 16 vCPUs (AMD EPYC).", "rev-vdW-DF2 search for a saddle and its ends in our DFT code, with the learned potential PET-MAD choosing the steps, 2 runs (61 atoms): 455 to 1,287 s each on 16 vCPUs (Intel Xeon).", "rev-vdW-DF2 relaxation of a slab in our DFT code (56 atoms): 27 s on 16 vCPUs (AMD EPYC).", "rev-vdW-DF2 single point on a slab in our DFT code, with a search for lower electronic states, 3 runs (56 to 61 atoms): 19 to 569 s each on 16 vCPUs (AMD EPYC, Intel Xeon).", "r²SCAN+rVV10 single point on a slab in our DFT code, with a search for lower electronic states, 2 runs (56 to 61 atoms): 134 to 144 s each on 16 vCPUs (AMD EPYC).", "optB88-vdW single point on a slab in our DFT code, with a search for lower electronic states, 2 runs (56 to 61 atoms): 45 to 93 s each on 16 vCPUs (AMD EPYC, Intel Xeon).", "RPBE single point on a slab in our DFT code, with a search for lower electronic states, 2 runs (56 to 61 atoms): 44 to 65 s each on 16 vCPUs (Intel Xeon).", "searches for saddles and their ends with a learned potential, and not DFT (61 atoms): 7 s on one shared H100.", "rev-vdW-DF2 force constants of an adsorbate by finite differences in our DFT code (61 atoms): 534 s on 16 vCPUs (AMD EPYC)."]}